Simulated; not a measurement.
{"formula": "Ti4FeAl2O", "space_group": "P-3m1", "property": "magnetic ground state among collinear orders", "method": {"name": "r²SCAN", "program": "dft", "known_error": "On metals of V to Ni other than oxides and halides in our tests, it told rightly whether a magnet has a net moment or is an antiferromagnet in 82 of 96, made strong magnets' net moments 14% too large on average, and gave moments to 13 of 22 that have no magnetic order. Its competing phases and elements may have used any of our builds. Put on one zero, their energies agreed within 0.13 meV per atom in nine of ten, but about one magnetic run in fifty ended in another state."}, "notes": ["The moments are spins alone, and a site's is that within a sphere whose radius is about 0.4 of its atom's shortest bond.", "A label such as Ti1 counts that element's sites, in the structure's order.", "The polarisation is averaged over about 0.1 eV.", "Moments that are too large can reverse the polarisation's sign, as they do in iron.", "In our tests r²SCAN made most magnetic metals' net moments too large, a few by over half. A weak moment can be several times too large, and even a large one may not be real."], "caution": "Some of these results are doubtful; see the notes after them.", "structure": {"cell": {"a": 2.9, "c": 15.479}, "sites": [["Ti", "2d", "1/3", "2/3", 0.1243], ["Ti", "2d", "1/3", "2/3", 0.4151], ["Fe", "1a", 0, 0, 0], ["Al", "2d", "1/3", "2/3", 0.727], ["O", "1b", 0, 0, 0.5]], "relaxed_in": "r²SCAN", "starting_structure": "a calculated one, made by putting other elements into a structure from the Materials Project or the Crystallography Open Database and relaxing it with the learned potential PET-OMat"}, "values": {"magnetic_order": "ferromagnetic", "kind_of_order_is_decided_in_this_method": false, "net_moment_μB_per_formula_unit": 1.13, "magnetisation_T": 0.12, "site_moments_μB": {"Ti1": -0.29, "Fe": 2.06}, "spin_polarisation_at_fermi_level_percent": 10, "list_of_orders": [{"order": "parallel spins", "energy_meV_per_magnetic_atom": 0}, {"order": "spins opposed in none of the Fe–Fe pairs at 2.90 Å, none at 5.02 Å and all at 15.48 Å", "energy_meV_per_magnetic_atom": 4.2}, {"order": "spins opposed in 1/3 of the Fe–Fe pairs at 2.90 Å, 2/3 at 5.02 Å and none at 15.48 Å", "energy_meV_per_magnetic_atom": 61}, {"order": "spins opposed in 2/3 of the Fe–Fe pairs at 2.90 Å, 1/3 at 5.02 Å and none at 15.48 Å", "energy_meV_per_magnetic_atom": 89}]}, "ground_state": {"method": "r²SCAN", "program": "dft", "energy_above_hull_meV_per_atom": 182}, "notes_on_the_results": {"notes": ["By their coarse meshes of k-points, the list's energies can be several meV off.", "The magnetic order is undecided, since the lowest states are too close to rank with confidence. One of them has opposed spins and no net moment, and the values are for another. The opposed moments on Ti are too small to count in the order's name, and over 0.5 μB they would make it ferrimagnetic.", "No state is clearly lower than this one, of those found from ten collinear starts. The list's distances and energies, per Fe, are from rougher runs with fewer k-points, on the structure relaxed from parallel spins. With the full k-points, and relaxed only where that promised a gain, the best other state lies 0.1 meV per Fe lower. That is so slight that parallel spins are shown by convention. The list leaves out further states, from +98 up."]}}